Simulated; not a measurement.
{"formula": "Zr2FeIr3", "space_group": "R-3m", "property": "Bader charges", "method": {"name": "r²SCAN, with Bader's analysis of the density", "program": "our DFT code", "known_error": "In our tests on over 100 crystals, our DFT code's and VASP's mean charges of an element differed by 0.01 e in the median, and by about 0.3 e at most, in perchlorates, where our DFT code's match a calculation with all the electrons."}, "notes": ["A Bader charge is not an oxidation state: in a salt it's usually smaller, and in an alloy it also counts how the atoms share the space.", "Our own script averages the atoms' charges, and gives any maximum of the density on a bond between two like atoms of a non-metal or metalloid to those atoms.", "Electrons between the atoms, as in an electride, count as an atom's unless the density has a maximum there.", "The values leave out spin–orbit coupling.", "The remaining notes are on the crystal's structure and ground state.", "r²SCAN puts the magnetic metals Cr, Fe and Co too low in energy beside many of their compounds, so one that has been made can seem unstable, most of all where that element is among its competing phases.", "r²SCAN can give a metal moments that are too large, or that the real one lacks, and can choose the wrong order."], "structure": {"cell": {"a": 5.335, "c": 11.927}, "sites": [["Zr", "6c", 0, 0, 0.3724], ["Fe", "3a", 0, 0, 0], ["Ir", "9d", 0.5, 0, 0.5]], "relaxed_in": "r²SCAN", "starting_structure": "a guess, made by putting other elements into another crystal's structure, and relaxing or resizing it with learned potentials"}, "values": {"mean_charges_e": {"Zr": 1.69, "Fe": 0.42, "Ir": -1.27}, "mean_basin_volumes_Å3": {"Zr": 13.4, "Fe": 11.1, "Ir": 20.0}}, "ground_state": {"method": "r²SCAN", "program": "our DFT code", "energy_above_hull_meV_per_atom": 18, "magnetic_order": "antiferromagnetic"}, "run_times": {"this_property": ["Our DFT code, r²SCAN single point with Bader charges (12 atoms, 500 k-points, spin-polarised): 36 s on 16 vCPUs (AMD EPYC)."]}}